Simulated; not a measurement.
{"subject": "Ge with Mg on 0.781% of the Ge sites (3.4×10²⁰ cm⁻³)", "series": ["Dopants on 0.781% of the Ge sites of Ge (3.4×10²⁰ cm⁻³)", "Mg in Ge"], "host": {"name": "Ge", "space_group": "Fd-3m", "conventional_vectors_ang": {"a": [5.676, 0.0, 0.0], "b": [0.0, 5.676, 0.0], "c": [0.0, 0.0, 5.676]}, "about": "Its lattice was relaxed beforehand in our DFT code, with r²SCAN. Its conduction edge is taken at L, whose valleys hold nearly all of its electrons, though at this lattice most of these methods put the valley at Γ a little lower.", "conduction_edge_at": "L", "valence_edge_at": "Γ"}, "cell": {"about": "One neutral dopant in a periodic cell with the undoped lattice, so the dopants form an ordered array, all of them substitutional, with no pairs, clusters or compensating defects. It doesn't show whether so much can be dissolved, or how much of it would be active in a real sample. In particular, one neutral dopant can't form a negative DX centre by taking another's electron.", "formula": "Ge127Mg", "nearest_dopants_apart_ang": 16.1, "vectors_ang": [[0.0, 11.353, 11.353], [11.353, 0.0, 11.353], [11.353, 11.353, 0.0]]}, "structure": {"method": "r²SCAN in VASP 6.6.1 (our patched build), on a k-mesh of 3×3×3, through Γ, with our own optimiser. PBEsol first relaxed 6 starts with no symmetry in a cell of 64 atoms: the dopant on its site, with its neighbours moved out or in, with a bond broken in either of two ways, and shaken. r²SCAN then relaxed the lowest few there, each with the symmetry that it nearly had, and the best once more with no symmetry and a bond stretched. The lowest, and up to three others that might be lower at this concentration, were then relaxed in this cell. A form with less symmetry is taken only if it's lower by about 0.03 eV. In r²SCAN, a dopant whose valence differs from the replaced atom's began with a moment, and unless one is given lost it, or was lower without it. A hybrid's own relaxation, which wasn't run, might trap a carrier that this leaves free.", "site": "Ge site, beside 4 Ge", "point_group": "-43m", "keeps_the_site's_symmetry": true, "dopant's_move_ang": 0.0, "bonds_ang": ["Ge 2.526", "Ge 2.526", "Ge 2.526", "Ge 2.526"], "the_replaced_atom's_bonds_ang": ["Ge 2.458", "Ge 2.458", "Ge 2.458", "Ge 2.458"], "atoms_near_the_dopant_ang": ["Mg 0.000 0.000 0.000", "Ge -1.458 1.458 1.458", "Ge 1.458 -1.458 1.458", "Ge -1.458 -1.458 -1.458", "Ge 1.458 1.458 -1.458", "Ge 2.846 2.846 -0.023", "Ge -2.846 -2.846 -0.023", "Ge 2.846 -0.023 2.846", "Ge 0.023 -2.846 2.846", "Ge -2.846 -0.023 -2.846", "Ge 0.023 2.846 -2.846", "Ge -0.023 2.845 2.846", "Ge -2.846 0.023 2.846", "Ge -2.846 2.845 0.023", "Ge -0.023 -2.846 -2.846", "Ge 2.846 0.023 -2.846", "Ge 2.846 -2.846 0.023"]}, "lattice_strain": {"method": "r²SCAN in VASP 6.6.1 (our patched build): the doped cell's stress, less the undoped cell's and corrected for the plane waves' cutoff and the forces left on its atoms, over the host's stiffness. This is the strain that would free the cell, to first order, averaged over the dopant's orientations. It includes the free carriers' own effect. The bands below are at the undoped lattice, and the gap's further change is the undoped host's under this strain, in r²SCAN.", "known_error": "Against measured lattices, for 17 dopants in Si, Ge, diamond, GaAs, GaSb and two oxides, the median error in the strain over the dopants' density was 0.25 Å³, or 9%, with every sign right, which passed our check. In those oxides, Nb's in SrTiO₃ was 1% too large, and Sn's in In₂O₃ 37% too small. It has no layered host.", "mean_linear_strain_percent": 0.111, "linear_strain_over_the_dopants'_density_ang3": 3.26, "gap's_further_change_eV": -0.011}, "bands": {"method": "Each method is a self-consistent run in VASP 6.6.1 (our patched build) on the structure above, with a Gaussian smearing of 0.08 eV and no spin–orbit coupling. Our own script unfolds its orbitals by projecting them on the host's Bloch states. A doped cell's band edge is where most of the weight of the host's edge state has gone, so the dopant's own states may lie in the gap beyond it. Where the dopant splits degenerate states, an edge or valley is the mean of those that fold onto one k-point of the cell. Changes are from the same cell with no dopant, and an edge's own shift is against the mean potential at the cores of the host's atoms beyond the dopant's neighbours. A share on an atom is that of the weight within all the atoms' spheres. Carriers count as free where over half of their orbital (or 35%, if that gives a whole number of them) lies on the host's few states nearest the edge, or nearly all on its nearest dozen, and the edge itself holds some. Two filled orbitals that share one such state evenly count as one. The plane waves reach 330 eV, with the PAW files Ge_GW and Mg_GW. The undoped host's Fermi surface for that many carriers comes from fine k-meshes of its primitive cell, in the same method, at 0 K, and gives the rigid bands' values. The unfolded band's shift and slope at 4 pairs of k-points then give the values with the dopant, and those with the same carriers in a uniform background in its place. Those points lie away from the array's Bragg planes, on HSE06's surface for the nearest of 0.5, 1, 2 or 3 carriers in the cell. An ordered array also slows an orbital just by mixing in the host's states that it folds nearby, as a random alloy wouldn't. So the slope is divided by that which the same mixture of up to 14 of the nearest would have in the rigid bands. The Fermi level and the edges keep the array's repulsion between those states, except among nearly level ones, whose mean is taken. The optical mass is ne²/ε₀ωp², with ωp unscreened, so a measured plasma edge lies lower by about √ε∞. It has no enhancement by phonons. None of these functionals has the carriers' dynamical screening, which narrows a real doped crystal's gap, and only the hybrid has part of their exchange. The absorption edge is the lowest vertical transition that the carriers don't block, whether or not it's allowed, with no excitons or band tails. The band that holds no carriers is taken to shift as its edge does.", "known_error": "The masses missed our check against measured plasma energies: for 10 pairs of host and dopant, HSE06's median error was 32%, and the meta-GGAs' 19 to 34%. In HSE06, Mo in In₂O₃ got no mass, and counts as a miss. P in Ge was within 1%, Sn in In₂O₃ about 10% too light, C in GaAs 45% too heavy, and Nb in SrTiO₃ 65% too light. Two labs' masses for Al in ZnO themselves differ by a factor of 1.8. The rise of the absorption edge, or of the Fermi level over the valence edge, missed our check: for 10 donors in oxides and GaN, HSE06's was always above the measured one, by a median of 0.24 eV, or 82%, and the meta-GGAs' by 0.23 to 0.29 eV. It had the right order in 39 of the 41 pairs of one lab's samples that differ by over 0.05 eV. The gap's narrowing by carriers missed our check: for Si in β-Ga₂O₃ and Zn in GaAs, HSE06 gave only about 12% of that inferred from measurements, and the meta-GGAs about 5%. In our tests on F in ZnO and Al in Si, a cutoff of 620 eV with finer grids moved the meta-GGAs' change of gap, Fermi level and mass by at most 1%. For Al in 54 atoms of Si, a finer k-mesh moved HSE06's by 3%, 1% and under 1%. The array's shape matters. For 147 dopants in two shapes of cell, scaled to one concentration, r²SCAN's change of gap differed by a median of 0.012 eV (28% of it), and for one in ten by over 0.04 eV, or more than its own size. Between two shapes of cell, for 120 donors and acceptors in r²SCAN, the dopant's effect on the Fermi level differed by a median of 0.006 eV (2% of its depth), and for one in ten by over 0.04 eV (9%). Its effect on the mass differed by under 4% of the mass for nine in ten.", "r²SCAN, a meta-GGA": {"k_mesh": "5×5×5, through Γ", "spin": "It was run without spin.", "outcome": "Each dopant gives 2 free holes to the host's valence band, or 6.8×10²⁰ cm⁻³.", "undoped_gap_eV": 0.448, "gap_change_eV": -0.1, "conduction_edge": {"shift_eV": 0.039, "weight_kept_percent": 95, "on_the_dopant_percent": 0.1, "split_between": [{"shift_eV": 0.025, "weight_percent": 73}, {"shift_eV": 0.116, "weight_percent": 17}]}, "valence_edge": {"shift_eV": 0.139, "weight_kept_percent": 82, "on_the_dopant_percent": 1.1, "split_between": [{"shift_eV": -0.411, "weight_percent": 16}, {"shift_eV": 0.139, "weight_percent": 82}]}, "next_valleys": [{"band": "conduction", "at": "Γ", "from_the_edge_when_undoped_eV": -0.062, "change_eV": 0.003}, {"band": "conduction", "at": "0.81 of the way from Γ to X", "from_the_edge_when_undoped_eV": 0.346, "change_eV": -0.005}], "free_holes": {"with_the_dopant": {"fermi_level_below_the_valence_edge_eV": 0.254, "fermi_level_below_the_conduction_edge_eV": 0.602, "optical_mass_in_electron_masses": 0.336, "unscreened_plasma_energy_eV": 1.67}, "undoped_in_a_uniform_background": {"gap_change_eV": 0.008, "fermi_level_below_the_valence_edge_eV": 0.327, "absorption_edge's_rise_eV": 0.599, "optical_mass_in_electron_masses": 0.282, "unscreened_plasma_energy_eV": 1.83}, "undoped_with_rigid_bands": {"fermi_level_below_the_valence_edge_eV": 0.328, "absorption_edge's_rise_eV": 0.602, "optical_mass_in_electron_masses": 0.282, "unscreened_plasma_energy_eV": 1.83, "states_at_the_fermi_level_per_eV_cm3": 3.4e+21}, "rigid_bands'_change_with_spin_orbit_coupling": {"fermi_level's_depth_eV": 0.091, "optical_mass_percent": 14}}, "band_at_the_fermi_surface": {"slope_over_the_undoped_band's": 0.84, "at_each_pair_of_k_points": [0.83, 0.84, 0.84], "with_only_the_seven_nearest_put_down_to_the_array": 0.81, "with_the_array's_own_slowing": 0.63, "weight_kept_percent": 53, "on_the_dopant_percent": 2.1, "mostly_in_its_shell": "p", "on_the_replaced_atom_when_undoped_percent": 0.8}, "notes": ["At some of the sampled k-points the unfolded band isn't well defined, and the values rest on the others.", "The mass with the dopant is rough, and may change much with the cell, since the band keeps only 53% of its weight at the sampled k-points.", "It's given no absorption edge with the dopant, since the conduction band wasn't followed at that transition's k-point.", "In this method the undoped conduction band has another state 0.06 eV further into the gap than the edge that is followed, and so a narrower gap than is given."]}, "TASK, a meta-GGA made for band gaps": {"k_mesh": "5×5×5, through Γ", "spin": "It was run without spin.", "outcome": "Each dopant gives 2 free holes to the host's valence band, or 6.8×10²⁰ cm⁻³.", "undoped_gap_eV": 0.785, "gap_change_eV": -0.11, "conduction_edge": {"shift_eV": 0.04, "weight_kept_percent": 95, "on_the_dopant_percent": 0.0, "split_between": [{"shift_eV": 0.027, "weight_percent": 73}, {"shift_eV": 0.116, "weight_percent": 18}]}, "valence_edge": {"shift_eV": 0.15, "weight_kept_percent": 83, "on_the_dopant_percent": 1.0, "split_between": [{"shift_eV": -0.463, "weight_percent": 15}, {"shift_eV": 0.15, "weight_percent": 83}]}, "next_valleys": [{"band": "conduction", "at": "Γ", "from_the_edge_when_undoped_eV": -0.077, "change_eV": 0.003}, {"band": "conduction", "at": "0.81 of the way from Γ to X", "from_the_edge_when_undoped_eV": 0.439, "change_eV": -0.008}], "free_holes": {"with_the_dopant": {"fermi_level_below_the_valence_edge_eV": 0.278, "fermi_level_below_the_conduction_edge_eV": 0.953, "optical_mass_in_electron_masses": 0.32, "unscreened_plasma_energy_eV": 1.72}, "undoped_in_a_uniform_background": {"gap_change_eV": 0.008, "fermi_level_below_the_valence_edge_eV": 0.36, "absorption_edge's_rise_eV": 0.639, "optical_mass_in_electron_masses": 0.263, "unscreened_plasma_energy_eV": 1.89}, "undoped_with_rigid_bands": {"fermi_level_below_the_valence_edge_eV": 0.361, "absorption_edge's_rise_eV": 0.641, "optical_mass_in_electron_masses": 0.262, "unscreened_plasma_energy_eV": 1.89, "states_at_the_fermi_level_per_eV_cm3": 3.1e+21}}, "band_at_the_fermi_surface": {"slope_over_the_undoped_band's": 0.82, "at_each_pair_of_k_points": [0.81, 0.82, 0.83], "with_only_the_seven_nearest_put_down_to_the_array": 0.79, "with_the_array's_own_slowing": 0.62, "weight_kept_percent": 53, "on_the_dopant_percent": 1.9, "mostly_in_its_shell": "p", "on_the_replaced_atom_when_undoped_percent": 0.8}, "notes": ["At some of the sampled k-points the unfolded band isn't well defined, and the values rest on the others.", "The mass with the dopant is rough, and may change much with the cell, since the band keeps only 53% of its weight at the sampled k-points.", "It's given no absorption edge with the dopant, since the conduction band wasn't followed at that transition's k-point.", "In this method the undoped conduction band has another state 0.08 eV further into the gap than the edge that is followed, and so a narrower gap than is given."]}, "LAK, a meta-GGA made for gaps and bonding": {"k_mesh": "5×5×5, through Γ", "spin": "It was run without spin.", "outcome": "Each dopant gives 2 free holes to the host's valence band, or 6.8×10²⁰ cm⁻³.", "undoped_gap_eV": 0.754, "gap_change_eV": -0.117, "conduction_edge": {"shift_eV": 0.037, "weight_kept_percent": 95, "on_the_dopant_percent": 0.0, "split_between": [{"shift_eV": 0.025, "weight_percent": 84}, {"shift_eV": 0.128, "weight_percent": 12}]}, "valence_edge": {"shift_eV": 0.154, "weight_kept_percent": 80, "on_the_dopant_percent": 1.4, "split_between": [{"shift_eV": -0.388, "weight_percent": 18}, {"shift_eV": 0.154, "weight_percent": 80}]}, "next_valleys": [{"band": "conduction", "at": "Γ", "from_the_edge_when_undoped_eV": 0.032, "change_eV": -0.004}, {"band": "conduction", "at": "0.81 of the way from Γ to X", "from_the_edge_when_undoped_eV": 0.3, "change_eV": -0.002}], "free_holes": {"undoped_in_a_uniform_background": {"gap_change_eV": 0.003, "fermi_level_below_the_valence_edge_eV": 0.321, "absorption_edge's_rise_eV": 0.563, "optical_mass_in_electron_masses": 0.292, "unscreened_plasma_energy_eV": 1.8}, "undoped_with_rigid_bands": {"fermi_level_below_the_valence_edge_eV": 0.322, "absorption_edge's_rise_eV": 0.571, "optical_mass_in_electron_masses": 0.291, "unscreened_plasma_energy_eV": 1.8, "states_at_the_fermi_level_per_eV_cm3": 3.5e+21}}, "notes": ["We couldn't follow the unfolded band at the sampled k-points, where the dopant mixes strongly with it or another band crosses it, so it's given no Fermi level or mass."]}, "no_result": {"HSE06": "It wasn't run in this cell."}, "agreement": "The methods agree on the number of free carriers. At the undoped lattice the gap narrows in r²SCAN, TASK and LAK. Against the rigid bands', the optical mass rises in r²SCAN and TASK."}, "run_times": ["PBEsol relaxation of a doped cell in VASP, 6 runs (64 atoms): 144 to 459 s each on 8 vCPUs (AMD EPYC, Intel Xeon).", "r²SCAN relaxation of a doped cell in VASP (64 atoms): 508 s on 16 vCPUs (Intel Xeon).", "r²SCAN relaxation of a doped cell in VASP, 2 runs (64 to 128 atoms): 601 to 638 s each on 32 vCPUs (AMD EPYC, Intel Xeon).", "r²SCAN bands of the doped cell in VASP (128 atoms): 1,042 s on 32 vCPUs (Intel Xeon).", "r²SCAN stress of the doped cell in VASP (128 atoms): 1,787 s on 32 vCPUs (AMD EPYC).", "r²SCAN stress of the undoped cell in VASP (128 atoms): 1,614 s on 32 vCPUs (Intel Xeon).", "r²SCAN bands of the undoped cell in VASP (128 atoms): 1,333 s on 32 vCPUs (Intel Xeon).", "r²SCAN bands of the undoped cell with carriers in a uniform background in VASP (128 atoms): 1,552 s on 32 vCPUs (Intel Xeon).", "TASK bands of the doped cell in VASP (128 atoms): 1,293 s on 32 vCPUs (AMD EPYC).", "TASK bands of the undoped cell in VASP (128 atoms): 1,717 s on 32 vCPUs (AMD EPYC).", "TASK bands of the undoped cell with carriers in a uniform background in VASP (128 atoms): 1,669 s on 32 vCPUs (AMD EPYC).", "LAK bands of the doped cell in VASP (128 atoms): 1,596 s on 32 vCPUs (AMD EPYC).", "LAK bands of the undoped cell in VASP (128 atoms): 926 s on 32 vCPUs (AMD EPYC).", "LAK bands of the undoped cell with carriers in a uniform background in VASP (128 atoms): 1,077 s on 32 vCPUs (Intel Xeon)."]}